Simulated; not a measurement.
{"title": "A matched pair for the selective deposition of Cu: Cu(hfac)₂, with no inhibitor, on Cu(111) and on SiO₂", "precursor": "Cu(hfac)₂ [bis(hexafluoroacetylacetonato)copper]", "co-reactant": "H₂ [hydrogen]", "series": ["Selective deposition: each precursor, with no inhibitor, on two surfaces. The first is bare Cu(111), and the second is amorphous SiO₂ with 4.1 OH per nm²"], "method": "Plane-wave PAW DFT, on periodic slabs. Learned potentials quenched any glass and proposed the poses and paths, and r²SCAN+rVV10 refined the lowest, so it gives the structures, bond lengths and charges. The other functionals' energies are single points on those structures, with hybrids only where the slab has a gap. A lower pose or path may exist, and only a few sorts of first reaction were searched.", "known_errors": "Such calculations failed our test of whether they predict a measured selectivity. A kinetic rule, which we fixed beforehand, turned their energies into a call of growth on one surface, on the other, or with no selectivity. It was right for 22 of 50 published cases (44%), where always saying “no selectivity” is right for 25. Of the 25 selective cases it got 6 and had 3 backwards, and it called 9 of the other 25 selective. Where all the functionals agreed it was right for 19 of 38. On 24 further cases it got 11, as does that same guess. This tests the slabs, the energies and that rule together, and says nothing of any one energy's accuracy. The simpler comparisons of rates that are given here weren't tested themselves, and neither they nor the methods' agreement should be read as a forecast of whether or where a film grows. Each surface is one small, ideal patch, which is taken to stay as it is. A rate is that of the most reactive site that was found, however scarce, so a face with few such sites can seem as reactive as one with many. Steps, grain boundaries, dirt, later reactions, the precursor's decomposition in the gas and the growth of nuclei are left out, so a ratio of first steps' rates isn't a film's selectivity. This method's transition states missed our check against measurements: r²SCAN+rVV10 put 18 of 19, mostly of small molecules on silicon and metals, lower against the gas than experiments do, and was off by 0.38 eV on average (76% of their mean size, or 3.7 decades in a rate at 250 °C), and rev-vdW-DF2 by 0.30 eV (59%). A second check judged r²SCAN+rVV10's mean errors by pass marks that we fixed beforehand. Its measurements are mostly of small molecules, and its desorptions mostly of weakly bound ones, near 200 K. The 55 free-energy barriers to desorption from metals were 22% off, mostly too high, which passes, but is no better than guessing one value for all (rev-vdW-DF2 was 30% off, mostly too low, and misses). Without Au and Ag r²SCAN+rVV10's error is 32%, which would miss. The 31 on bare oxides and graphite were 18% off, which passes (rev-vdW-DF2 was 29% off, and misses). The 20 prefactors of desorption were 1.5 decades off, mostly too high, which only just passes, but is no better than guessing one value for all. The 16 free-energy barriers to a first reaction on metals were 26% off, mostly too low, which misses (rev-vdW-DF2 was 26% off, mostly too low, and misses). The 14 free-energy barriers to a layer's decomposition on metals were 51% off, mostly too high, which misses, and is no better than guessing one value for all (rev-vdW-DF2 was 50% off, and misses). The worst was four times too high, in a perfect layer that left its fragments no free site, and 3 more layers gave no value. The 10 chances that a precursor reacts at a collision were 4.2 decades off, too high in 8, which misses, and is no better than guessing one value for all (rev-vdW-DF2 was 4.0 decades off, too high in 8, and misses). About half of those references are our estimates from the dose that saturates a face, whereas the calculation is for its best site. The 12 chances that H₂ or CH₄ reacts at a collision with a metal were 1.6 decades off, too high in 12, which passes (rev-vdW-DF2 was 1.0 decades off, too high in 10, and passes). The 43 full layers' densities were 27% off, which misses. On metals the outcome was right for 42 of 43 molecules that react on heating, and 18 of 27 that leave whole, which misses. Another 5 of its slowest cases hadn't ended. No rate was checked for a precursor of Mo, Ru or Hf, on a native oxide, or for any precursor on a layer. The SiO₂ slab isn't in its lowest form. The values here count from the slab as it was prepared, unless they say otherwise.", "definitions": "Energies are electronic ones, in eV, with no zero-point term. A binding energy, a top and a reaction energy count from the surface and the molecule apart, and are negative where they lie lower. A reaction's top is its highest saddle, or what stands in for one, and its products may lie higher still. Its barrier is that top above the whole molecule's bound state, as it's given. No barrier was searched between that state and the gas or a path's start, so the desorption barrier is taken as the binding's size. A reaction's values are those of the site where its path was followed, and its product may lie lower at another. A table of the fastest reaction's rates takes each method's own fastest at each temperature. A star marks what is bound to the surface, and ·H a molecule or ligand that has taken up a hydrogen.", "rates": {"about": "Rates are by transition-state theory, from each named method's energies on r²SCAN+rVV10's structures, with a value for each temperature. The spread is the range of the methods' logarithms. rev-vdW-DF2 and optB88-vdW are close kin, so their agreement shows little. Gases are ideal, with their translation, rigid rotation, symmetry number and spin. Calculated vibrations are r²SCAN+rVV10's harmonic ones, of the whole molecule and of the surface's light atoms that it engages. A small imaginary one counts as real, and any under 50 cm⁻¹ is raised to that. Every site is taken to cover 0.2 nm², to match the calculated one, to ignore its neighbours and to trap each molecule that strikes it while it's empty. Desorption follows from that by detailed balance. “At once” marks a constant over kT/h, about 10¹³ s⁻¹, where this theory fails and no spread is given. A reaction's rate is how fast an unreacted site is converted for good, if that were its only reaction. A product can fall back until its by-product leaves, or until a further step uses it up, which is assumed to take a second. Only the time that a site spends unreacted is counted, so a rate can exceed that step's. An H atom that splits off an arriving molecule on a metal is assumed not to return. The rate includes the wait for a molecule, so it can't exceed the collisions, and methods that all reach that limit may still differ on the barrier. Tunnelling, other conformers and a weakly bound molecule's free gliding are left out, so the spread isn't the whole error. These are single steps on an ideal face, and not rates of growth.", "celsius": [150, 250, 350], "pressures_Pa": {"precursor": 10, "co-reactant": 100}}, "surfaces": {"Cu(111)": {"is": "bare Cu(111)", "work_function_eV": {"r²SCAN+rVV10": 4.94}}, "SiO₂": {"is": "amorphous SiO₂ with 4.1 OH per nm²", "note": "This is one patch of 1.5 nm² of one glass, whose sites differ from each other and from other patches'. It has strained small rings, and hollows about 5 Å deep.", "slab's_band_edges_from_the_vacuum_eV": {"r²SCAN+rVV10": {"highest_filled": -8.15, "lowest_empty": -1.93}, "HSE06-D3(BJ)": {"highest_filled": -9.09, "lowest_empty": -1.75}}}}, "precursor_on_the_clean_surfaces": {"Cu(111)": {"cell": "1.48 nm², 108 atoms before the gas, 3×3 k-points and 570 eV", "doubts": ["Some of these results are doubtful; see the notes after them."], "whole_molecule": {"held_by": "4 bonds between its Cu and the face's Cu and 2 bonds between its O and the face's Cu", "shortest_distances_Å": {"its Cu to the face's Cu": 2.39, "its O to the face's Cu": 2.12}, "its_most_stretched_bond": "Cu–O, by 26%", "bader_charge_of_the_bound_molecule_e": -0.99, "binding_energy_eV": {"r²SCAN+rVV10": -1.92, "rev-vdW-DF2": -1.36, "optB88-vdW": -1.8, "spread": "0.56 eV (29%)"}, "vibrations": "calculated", "desorption": {"log10_prefactor_per_second_at_250_C": 16.6, "log10_rate_constant_per_second": {"r²SCAN+rVV10": [-5.7, -1.5], "rev-vdW-DF2": [0.9, 3.9, 5.9], "optB88-vdW": [-4.3, -0.3, 2.4]}}}, "fastest_reaction_by_r²SCAN+rVV10_at_250_C": {"equation": "Cu(hfac)₂ → Cu(hfac)* + hfac*", "doubts": ["Some of these results are doubtful; see the notes after them."], "sort": "scission of its Cu–hfac bond", "lengths_at_its_top_Å": {"Cu–O, parting": 2.48}, "bader_charge_of_the_gas's_atoms_at_its_end_e": -1.17, "barrier_eV": {"r²SCAN+rVV10": 0.06, "rev-vdW-DF2": 0.03, "optB88-vdW": 0.05, "spread": "0.03 eV"}, "top_eV": {"r²SCAN+rVV10": -1.86, "rev-vdW-DF2": -1.33, "optB88-vdW": -1.76, "spread": "0.53 eV (28%)"}, "reaction_energy_eV": {"r²SCAN+rVV10": -2.2, "rev-vdW-DF2": -1.67, "optB88-vdW": -2.03, "spread": "0.53 eV (24%)"}, "vibrations": "calculated", "log10_prefactor_per_second_at_250_C": 11.8, "notes_on_the_results": {"doubts": ["By r²SCAN+rVV10 at 250 °C its product mostly falls back, so its rate rests on the assumed further step, and would be higher if that is quicker, as when its parts move apart on the metal or one of them desorbs.", "Its reaction energy is that of a lower form of the product, to which no way was calculated."]}}, "notes_on_the_results": {"doubts": ["The bound molecule has a bond far longer than in the gas (Cu–O, by 26%), so it's only loosely called whole.", "The lowest pose, at -2.16 eV in r²SCAN+rVV10, has one of the molecule's own bonds open. It isn't taken as the bound molecule, as a reaction's path opens such a bond on its way. That can be easy, and a molecule that settles in that pose is held more firmly, and may face higher barriers, than is given."]}}, "SiO₂": {"cell": "2.90 nm², 202 atoms before the gas, 1×1 k-points and 570 eV", "whole_molecule": {"held_by": "no bond or hydrogen bond, going by distances", "shortest_distances_Å": {"its Cu to the face's O": 2.37}, "bader_charge_of_the_bound_molecule_e": -0.06, "binding_energy_eV": {"r²SCAN+rVV10": -1.41, "optB88-vdW": -1.59, "HSE06-D3(BJ)": -1.27, "ωB97M-V": -1.44}, "vibrations": "calculated", "desorption": {"log10_prefactor_per_second_at_250_C": 18.6, "log10_rate_constant_per_second": {"r²SCAN+rVV10": [3.0, 6.0, 8.0], "rev-vdW-DF2": [6.8, 9.1, 10.6], "optB88-vdW": [0.9, 4.3, 6.6], "HSE06-D3(BJ)": [4.7, 7.4, 9.2], "ωB97M-V": [2.7, 5.8, 7.8], "spread": [5.9, 4.8, 4.0]}}}, "fastest_reaction_by_r²SCAN+rVV10_at_250_C": {"equation": "O–H* + Cu(hfac)₂ → O–Cu(hfac)* + Hhfac", "sort": "exchange of its hfac with the face's O–H", "lengths_at_its_top_Å": {"H–O, forming": 1.07, "Cu–O, forming": 1.96}, "barrier_eV": {"r²SCAN+rVV10": 0.98, "rev-vdW-DF2": 0.92, "optB88-vdW": 1.01, "HSE06-D3(BJ)": 0.93, "ωB97M-V": 1.07, "spread": "0.15 eV (15%)"}, "top_eV": {"r²SCAN+rVV10": -0.43, "rev-vdW-DF2": -0.17, "optB88-vdW": -0.58, "HSE06-D3(BJ)": -0.34, "ωB97M-V": -0.37, "spread": "0.41 eV (95%)"}, "reaction_energy_with_the_by_product_in_the_gas_eV": {"r²SCAN+rVV10": 0.22, "rev-vdW-DF2": 0.22, "optB88-vdW": 0.03, "HSE06-D3(BJ)": 0.1, "ωB97M-V": 0.15, "spread": "0.19 eV (86%)"}, "desorption_barrier_of_the_by_product_eV": {"r²SCAN+rVV10": 0.66, "rev-vdW-DF2": 0.39, "optB88-vdW": 0.63, "HSE06-D3(BJ)": 0.44, "ωB97M-V": 0.58, "spread": "0.27 eV (41%)"}, "vibrations": "calculated", "log10_prefactor_per_second_at_250_C": 11.9}}}, "co_reactant_on_the_clean_surface": {"Cu(111)": {"cell": "0.88 nm², 64 atoms before the gas, 4×4 k-points and 510 eV", "whole_molecule": {"held_by": "no bond or hydrogen bond, going by distances", "shortest_distances_Å": {"its H to the face's Cu": 2.99}, "bader_charge_of_the_bound_molecule_e": -0.01, "binding_energy_eV": {"r²SCAN+rVV10": -0.04, "rev-vdW-DF2": -0.04, "optB88-vdW": -0.06, "spread": "0.02 eV"}, "vibrations": "calculated", "desorption": {"log10_prefactor_per_second_at_250_C": 11.4, "log10_rate_constant_per_second": {"r²SCAN+rVV10": [11.9, 11.8, 11.7], "rev-vdW-DF2": [12.0, 11.9, 11.8], "optB88-vdW": [11.8, 11.7, 11.6], "spread": [0.2, 0.2, 0.2]}}}, "fastest_reaction_by_r²SCAN+rVV10_at_250_C": {"equation": "H₂ → H* + H*", "doubts": ["Some of these results are doubtful; see the notes after them."], "sort": "scission of its H–H bond", "lengths_at_its_top_Å": {"H–H, parting": 0.91}, "bader_charge_of_the_gas's_atoms_at_its_end_e": -0.6, "barrier_eV": {"r²SCAN+rVV10": 0.37, "rev-vdW-DF2": 0.57, "optB88-vdW": 0.68, "spread": "0.31 eV (84%)"}, "top_eV": {"r²SCAN+rVV10": 0.33, "rev-vdW-DF2": 0.53, "optB88-vdW": 0.62, "spread": "0.29 eV (88%)"}, "reaction_energy_eV": {"r²SCAN+rVV10": -0.73, "rev-vdW-DF2": -0.38, "optB88-vdW": -0.28, "spread": "0.45 eV (62%)"}, "vibrations": "calculated", "log10_prefactor_per_second_at_250_C": 9.6, "notes_on_the_results": {"doubts": ["By r²SCAN+rVV10 at 250 °C its H could return within a second, so its rate holds only if that H is carried off.", "Its reaction energy is that of a lower form of the product, to which no way was calculated."]}}, "log10_rate_of_the_fastest_reaction_per_site_per_second": {"r²SCAN+rVV10": [0.7, 1.8], "rev-vdW-DF2": [-1.7, -0.6, 0.2], "optB88-vdW": [-2.8, -1.5, -0.6]}}}, "comparison": {"about": "These are calculated steps on ideal slabs, and no forecast of whether or where a film grows, even where the methods agree. A rule that we built on such steps called 22 of 50 published cases of selective deposition rightly (44%), where always saying “no selectivity” gets 25. What follows comes from the same states as the rates above. The precursor's uptake is how often an empty site gains it for at least a second. Where the bound molecule stays that long, every collision is assumed to count, less any that a calculated saddle before that state turns back. Otherwise it's the collisions times the chance of its likeliest reaction that leaves its central atom there. It has a range where a product can fall back or carry that atom off, or where the whole molecule, if it ignored its neighbours, would fill most sites but leaves within a second, as the further step that uses that state up takes a second or no time. Where r²SCAN+rVV10 has a by-product leave within that second, its calculated exit is the further step, and gives no range.", "log10_of_the_precursor's_uptake_on_Cu(111)_over_that_on_SiO₂": {"r²SCAN+rVV10": ["0.0 to 3.2"], "rev-vdW-DF2": [4.7, "2.7 to 5.0", "0.4 to 5.1"], "optB88-vdW": ["0.0 to 1.0", 1.2, "0.1 to 1.8"]}, "at_250_C": "By r²SCAN+rVV10, on Cu(111) the precursor binds by 1.9 eV and stays, and is assumed to be taken up at every collision, which is an upper limit, as any barrier on its way in is left out. On Cu(111) its bound state already has a bond far longer than in the gas, and so is partly reacted. On SiO₂ the precursor is taken up by reacting (O–H* + Cu(hfac)₂ → O–Cu(hfac)* + Hhfac), at about 10^1 s⁻¹. Its calculated uptake is at least tenfold faster on Cu(111) by all 3 methods. It's over 1 s⁻¹ on both by r²SCAN+rVV10 and optB88-vdW."}, "run_times": {"about": "Measured hours of all the calculations that this pair draws on, most of which other records share. A card is a GPU.", "programs": ["dft", "dft", "PET-MAD-S 1.6.0", "dft-python", "simple-dftd3 1.7"], "r²SCAN+rVV10": {"core_hours": 1687.94, "card_hours": 2.54}, "rev-vdW-DF2": {"core_hours": 119.2}, "optB88-vdW": {"core_hours": 99.21}, "HSE06-D3(BJ)": {"core_hours": 41.21, "card_hours": 0.01}, "ωB97M-V": {"core_hours": 307.42, "card_hours": 0.02}, "searches, and other runs": {"core_hours": 473.31, "card_hours": 0.07}}}